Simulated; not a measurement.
{"formula": "MgPt6Al8", "space_group": "R-3", "property": "orbital make-up of the electronic states", "method": {"name": "r²SCAN, with Löwdin's projections of the states", "program": "our DFT code", "known_error": "In our tests on 61 crystals, our DFT code and VASP agreed within 0.05 eV on a centre and 1 point on a share nine times in ten, but another choice of orbitals often changes a share by 10 to 60% of itself, and typically moves a centre by 0.1 eV, or by 0.3 for an early metal's d and 0.7 for a metal's p."}, "notes": ["Our DFT code projects the states on free atoms' orbitals, made orthogonal by Löwdin's method, and our own script averages over energy, so counts and shares are approximate.", "A shell's centre is the mean energy of the middle 80% of its filled states, over all its element's atoms, and its marks are the means around their 10% and 90% points. Its count includes its share of the bonds, so a formally empty shell has one too.", "Energies are from the Fermi level, and states are counted down to −12 eV, or −17 for Al 3p. A shell may have gaps between its marks, so its centre is a mean and needn't be a level. Weight in a distant band can pull a mark far out, and the centre too.", "Densities of states are of both spins, and are converged to about 5%, except beside narrow peaks and in dips. Those at the Fermi level are averaged over about 0.1 eV, so beside a steep edge they take in its tail.", "The rest of the states lies in shells that aren't named, such as most elements' outer s, or in no orbital, as between the atoms. Most metals' empty p shells aren't projected on, so their neighbours' counts and shares take in part of that weight.", "These states are calculated without spin–orbit coupling, which would split Pt 5d."], "values": {"filled_shells": {"Pt 5d": {"electrons_per_atom": 9.1, "centre_eV": -4.2, "lower_mark_eV": -6.2, "upper_mark_eV": -2.4}, "Al 3p": {"electrons_per_atom": 2.2, "centre_eV": -4.06, "lower_mark_eV": -8.1, "upper_mark_eV": -0.7}}, "states_at_the_fermi_level_per_eV_per_atom": 0.21, "mean_states_per_eV_per_atom_in_ranges_from_the_fermi_level": {"−1.5 to 0 eV": 0.35, "−0.3 to 0 eV": 0.25, "0 to 0.3 eV": 0.19, "0 to 1.5 eV": 0.18}, "shares_at_the_fermi_level_percent": {"Al 3p": 52, "Pt 5d": 22, "the rest": 26}, "states_at_the_fermi_level_per_eV_per_atom_of_its_element": {"Pt 5d": 0.11, "Al 3p": 0.2}}, "structure": {"cell": {"a": 7.342, "c": 15.582}, "sites": [["Mg", "3a", 0, 0, 0], ["Pt", "18f", 0.0005, 0.3406, 0.9436], ["Al", "6c", 0, 0, 0.3335], ["Al", "18f", 0.0005, 0.3305, 0.1171]], "relaxed_in": "r²SCAN", "starting_structure": "a calculated one from the Alexandria database"}, "ground_state": {"method": "r²SCAN", "program": "our DFT code", "energy_above_hull_meV_per_atom": 6, "magnetic_order": "none"}, "notes_on_the_results": {"notes": ["Within 1.5 eV of the Fermi level the density of states, per eV and atom and averaged over about 0.1 eV, is highest (0.47) at −1.00 eV. It stays above half of that from −1.98 to −0.12 eV, which reaches beyond those 1.5 eV. Within 1.5 eV of the Fermi level it is lowest (0.15) at +1.00 eV."]}, "run_times": {"this_property": ["Our DFT code, r²SCAN single point with density of states (15 atoms, 6×6×6 k-mesh, 11×11×11 k-mesh for the density of states): 28 s on 16 vCPUs (AMD EPYC)."]}}